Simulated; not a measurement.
{"formula": "BiTa7O19", "space_group": "P-6c2", "property": "surface energy and band edges", "of": {"face": "(1 0 -1 2)", "terminations": ["Ta (out of TaO), with O at 0.22 Å, 3 O (out of TaO4) at 0.55 Å and BiTa2O3 at 1.75 Å beneath it as cut", "TaO (out of TaO4), with O (out of TaO) at 0.56 Å and O at 0.85 Å beneath it as cut"]}, "method": {"name": "r²SCAN on a slab", "program": "dft"}, "notes": ["The cut isn't flat, but goes round some atoms.", "The cut breaks 15.5 Ta–O (1.99 to 2.46 Å) and 2.8 Bi–O (2.43 to 2.69 Å) bonds per nm², for the two new faces together.", "The slab's two sides differ, so its energy and stress are their means, and any pair of numbers is in the order of the terminations.", "The slab is bare and stoichiometric. A learned potential (PET-OMat) chose its cut.", "The values leave out spin–orbit coupling.", "The remaining notes are on the crystal's structure and ground state.", "With spin–orbit coupling a gap in r²SCAN is usually too narrow, so it needn't be nearer the real one than the gap without."], "caution": "Some of these results are doubtful; see the notes after them.", "structure": {"cell": {"a": 6.226, "c": 20.055}, "sites": [["Bi", "2a", 0, 0, 0], ["Ta", "2c", "1/3", "2/3", 0], ["Ta", "12l", 0.0266, 0.3341, 0.1564], ["O", "4g", 0, 0, 0.134], ["O", "4h", "1/3", "2/3", 0.1669], ["O", "6k", 0.0437, 0.2922, 0.25], ["O", "12l", 0.0991, 0.3832, 0.0571], ["O", "12l", 0.4209, 0.0875, 0.6537]], "relaxed_in": "r²SCAN", "starting_structure": "a measured one from the Crystallography Open Database", "slab": {"atoms": 270, "thickness_A": 23.7, "surface_cell": {"a": 6.23, "b": 22.77, "gamma": 90.0}}}, "values": {"mean_surface_energy_J_per_m2": null, "ionisation_energy_eV": null, "electron_affinity_eV": null}, "ground_state": {"method": "r²SCAN", "program": "dft", "energy_above_hull_meV_per_atom": 0, "magnetic_order": "none"}, "notes_on_the_results": {"notes": ["As cut, the slab has an electric field inside, from a polar cut or from charge that passes between its sides, and it wasn't relaxed. Another termination of this face needn't have one. Such a field tilts a slab's levels, and makes its energy depend on its thickness. So its figures are unreliable, and none is given as a value.", "The remaining notes are on the crystal's structure and ground state.", "The ground state's band edges weren't searched for again with spin–orbit coupling, so its gap with that may be too wide.", "Without spin–orbit coupling, a wide gap in r²SCAN of an oxide of Bi is typically within about 10% of the measured edge of absorption."], "on_the_method": {"known_error": "None applies, since it gives no value."}}, "run_times": {"this_property": ["The learned potential PET-OMat, first guess at the structure, which DFT may not use (54 atoms): 8 s on 4 vCPUs (Intel Xeon).", "The learned potential PET-OMat, screening and relaxations of candidate slabs, 10 runs: from 13 s (at most 128 atoms) to 7.7 min (at most 200 atoms, 1 face) on 16 vCPUs (AMD EPYC), summing to 48 min.", "r²SCAN single point, 22 runs: from 33 s (108 atoms, 4 k-points, cell with vacuum) to 11 min (162 atoms, 27 k-points, cell with vacuum) on 16 vCPUs (AMD EPYC), summing to 93 min.", "r²SCAN single point, 5 runs (54 atoms): from 64 s (24 k-points) to 1.8 min (28 k-points) on 4 vCPUs (AMD EPYC), summing to 6.7 min.", "r²SCAN single point, 4 runs (270 atoms, cell with vacuum): from 11 min (18 k-points) to 22 min (27 k-points) on 32 vCPUs, summing to 61 min.", "r²SCAN relaxation in a fixed cell, 4 runs (cell with vacuum): from 1.9 min (108 atoms, 6 k-points, 10 steps) to 13 min (270 atoms, 3 k-points, 16 steps) on 16 vCPUs (AMD EPYC), summing to 25 min.", "r²SCAN single point with band energies, 2 runs (cell with vacuum): 8.0 min (216 atoms, 8 k-points, bands at 17 k-points) and 13 min (270 atoms, 4 k-points, bands at 11 k-points) on 16 vCPUs (AMD EPYC).", "r²SCAN single point with band energies, 2 runs (54 atoms, bands at 1 k-point): 27 s (9 k-points) and 30 s (16 k-points) on 4 vCPUs (AMD EPYC).", "HSE06 single point with band energies (54 atoms, 9 k-points, bands at 1 k-point): 61 s on 16 vCPUs (AMD EPYC).", "HSE06 single point, 2 runs (cell with vacuum): 24 min (108 atoms, 4 k-points) and 2.3 h (162 atoms, 2 k-points) on 32 vCPUs.", "Together these used 171 vCPU-hours.", "These runs were for 8 cuts of its faces together."]}}